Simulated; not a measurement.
{"formula": "Cr4InGeN2", "space_group": "P-6m2", "property": "electric field gradients and quadrupole couplings", "method": {"name": "r²SCAN", "program": "dft", "known_error": "In our tests on 74 crystals, none a known magnet or with a U, 83 quadrupole couplings lay typically 10% from the measured ones, but small ones can be far off, and in four salts with nearly degenerate d orbitals Fe's Mössbauer splittings were mostly 1.6 to 3 times too large."}, "notes": ["The gradients are for atoms at rest. Vzz is the tensor's principal value of largest size. A coupling is the size of eQVzz/h, for the isotope's tabulated quadrupole moment Q (Stone, IAEA, INDC(NDS)-0833, 2021). A site's number counts its element's sites in the structure's order.", "Spin–orbit coupling is left out, which can move the gradients at and beside In. In our tests it moved some heavy elements' by next to nothing, and Bi's in Bi₂Se₃ by over half.", "The gradients are those of the magnetic state, whose order, uneven filling of the orbitals or slight distortion can give a site a gradient or an asymmetry that the structure's symmetry forbids. Where it makes a site's atoms differ, the largest is given. An NQR line leaves out the hyperfine field of that order, which would split it.", "The remaining notes are on the crystal's structure and ground state.", "r²SCAN can give a metal moments that are too large, or that the real one lacks, and can choose the wrong order.", "r²SCAN's large moments on Cr made several metals' volumes over 5% too large in our tests.", "r²SCAN puts the magnetic metals Cr, Fe and Co too low in energy beside many of their compounds, so this crystal's energy above the hull may be too high."], "caution": "Some of these results are doubtful; see the notes after them.", "structure": {"cell": {"a": 3.044, "c": 12.713}, "sites": [["Cr", "2g", 0, 0, 0.3467], ["Cr", "2h", "1/3", "2/3", 0.1853], ["In", "1a", 0, 0, 0], ["Ge", "1d", "1/3", "2/3", 0.5], ["N", "2i", "2/3", "1/3", 0.2555]], "relaxed_in": "r²SCAN", "starting_structure": "a calculated one from the Open Quantum Materials Database"}, "values": {"sites": {"Cr1": {"Vzz_1e21_V_per_m2": 0.38, "asymmetry": 0.0, "isotope": "53Cr", "quadrupole_coupling_size_MHz": 1.37, "highest_NQR_line_MHz": 0.685}, "Cr2": {"Vzz_1e21_V_per_m2": 0.16, "asymmetry": 0.0, "isotope": "53Cr", "quadrupole_coupling_size_MHz": 0.566, "highest_NQR_line_MHz": 0.283}, "In": {"Vzz_1e21_V_per_m2": -19.4, "asymmetry": 0.0, "Vzz_axis": "along c", "isotope": "115In", "quadrupole_coupling_size_MHz": 363, "highest_NQR_line_MHz": 60.4}, "Ge": {"Vzz_1e21_V_per_m2": -15.4, "asymmetry": 0.0, "isotope": "73Ge", "quadrupole_coupling_size_MHz": 73.0, "highest_NQR_line_MHz": 12.2}, "N": {"Vzz_1e21_V_per_m2": 0.13, "asymmetry": 0.0, "isotope": "14N", "quadrupole_coupling_size_MHz": 0.064, "highest_NQR_line_MHz": 0.048}}}, "ground_state": {"method": "r²SCAN", "program": "dft", "energy_above_hull_meV_per_atom": 88, "magnetic_order": "antiferromagnetic"}, "notes_on_the_results": {"notes": ["By Löwdin's projections, In's p orbital along the axis of Vzz holds 1.02 electrons, and the two across it 0.66 each on average. These counts move charge from anions to cations, so they compare only between sites with like neighbours, and to about 0.03 electron. In our tests such counts followed large changes of a gradient, but not always those of about 10%.", "At Cr1, Cr2, Ge and N, a coarser mesh of k-points may change the gradient by up to a quarter, or by 0.04 × 10²¹ V/m² where it is small."]}, "run_times": {"this_property": ["r²SCAN single point with electric field gradients, 2 runs (8 atoms, spin-polarised): 47 s (2,205 k-points) and 94 s (5,103 k-points) on 16 vCPUs (AMD EPYC).", "r²SCAN single point (8 atoms, 1,024 k-points, spin-polarised): 32 s on 16 vCPUs (AMD EPYC).", "Together these used 46 vCPU-minutes."]}}